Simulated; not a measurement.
{"formula": "AcInSe3", "space_group": "C2/m", "property": "relaxed structure and formation energy", "method": {"name": "r²SCAN+rVV10", "program": "dft", "known_error": "On compounds with a large volume per atom in our tests, it missed measured formation enthalpies by 0.06 eV per atom and volumes by 1.7% on average."}, "notes": ["A learned potential took the relaxation's first steps, and DFT finished it. No distortion of lower symmetry was looked for, except any that an order of spins or orbitals brings, so the crystal may be unstable against one.", "The values with spin–orbit coupling rest on a further run, with no atom moved. All the others leave it out.", "The hull is built from a list of measured and predicted phases of these elements, in the same method. Most of those were relaxed by a learned potential and then loosely by DFT, which in a few left the potential's cell as it was.", "A label such as Se1 counts that element's sites, in the structure's order.", "The formation energy is relative to fcc In, fcc Ac and trigonal Se.", "Our list of phases has no other structure of this formula, so none was compared.", "Actinium has no stable isotope, so this crystal is radioactive.", "The gap in r²SCAN+rVV10 is typically 20 to 30% too narrow, by our tests.", "With spin–orbit coupling a gap in r²SCAN+rVV10 is usually too narrow, so it needn't be nearer the real one than the gap without."], "values": {"formation_energy_eV_per_atom": -1.493, "energy_above_hull_meV_per_atom": 49, "cohesive_energy_eV_per_atom": 4.41, "band_gap_eV": 1.59, "gap_is_direct": false, "least_direct_gap_eV": 1.62, "density_g_per_cm3": 6.44, "volume_Å3_per_atom": 29.84, "magnetic_order": "none", "formation_energy_with_spin_orbit_eV_per_atom": -1.489, "band_gap_with_spin_orbit_eV": 1.46, "least_direct_gap_with_spin_orbit_eV": 1.49, "dimensions_of_bonding": 3, "is_polar": false, "nearest_neighbours_Å": {"In–Se": 2.55, "Ac–Se": 3.17}, "neighbours": {"In": "4 Se (2 at 2.55 and 2 at 2.64 Å) [InSe₄, with angles of 89, 96, 119 and 131°]", "Ac": "8 Se (2 at 3.17, 4 at 3.20 and 2 at 3.36 Å)", "Se1": "2 In at 2.64 Å (91° apart) and 2 Ac at 3.17 Å", "Se2": "1 In at 2.55 Å and 3 Ac (2 at 3.20 and 1 at 3.36 Å)"}, "shortest_distances_of_other_pairs_Å": {"In–In": 3.75}, "lowest_mixture_of_other_formulas": [{"formula": "Ac3InSe6", "space_group": "Pnnm", "share_of_atoms": 0.667, "formation_energy_eV_per_atom": -1.976, "structure_is_by_analogy": true}, {"formula": "In2Se3", "space_group": "I4_1/amd", "share_of_atoms": 0.333, "formation_energy_eV_per_atom": -0.674, "structure_is_by_analogy": true}], "energy_above_that_mixture_meV_per_atom": 49}, "structure": {"cell": {"a": 13.61, "b": 9.636, "c": 4.55, "beta": 89.76}, "sites": [["In", "4g", 0, 0.1945, 0], ["Ac", "4i", 0.266, 0, 0.2315], ["Se", "4i", 0.1039, 0, 0.7345], ["Se", "8j", 0.1448, 0.3036, 0.2691]], "relaxed_in": "r²SCAN+rVV10", "before_relaxation": {"source": "a calculated one from the Alexandria database", "space_group": "C2/m", "cell": {"a": 13.854, "b": 9.657, "c": 4.605, "beta": 90.5}, "sites": [["In", "4g", 0, 0.1959, 0], ["Ac", "4i", 0.2635, 0, 0.2335], ["Se", "4i", 0.1034, 0, 0.7342], ["Se", "8j", 0.1477, 0.3039, 0.2633]]}}, "notes_on_the_results": {"notes": ["Through its 4 Se, In shares edges with 1 In and 2 Ac, and corners with 6 Ac. Through its 8 Se, Ac shares faces with 2 Ac, edges with 2 In and 4 Ac, and corners with 6 In.", "No moments survive from a start with parallel spins.", "The band gap is indirect, from Γ to the zone-boundary point k = (0, 0, 0.5). The least direct gap lies at Γ. Here k is in the reciprocal axes of the conventional cell."]}, "run_times": {"relaxation_and_ground_state": ["The learned potential PET-MAD, first guess at the structure, which DFT may not use (10 atoms): 17 s on 4 vCPUs (AMD EPYC).", "r²SCAN+rVV10 single point, 3 runs (10 atoms): from 25 s (24 k-points) to 75 s (32 k-points, spin-polarised) on 4 vCPUs (Intel Xeon), summing to 2.4 min.", "r²SCAN+rVV10 relaxation (10 atoms, 32 k-points, 8 steps): 78 s on 16 vCPUs (Intel Xeon).", "r²SCAN+rVV10 single point with band energies (10 atoms, 32 k-points, bands at 88 k-points): 29 s on 16 vCPUs (Intel Xeon).", "r²SCAN+rVV10 single point with band energies (10 atoms, 32 k-points, bands at 26 k-points): 42 s on 4 vCPUs (Intel Xeon).", "r²SCAN+rVV10+SOC single point with band energies, 2 runs (10 atoms, 24 k-points): 66 s (bands at 10 k-points) and 13 min (with a search for the band edges over many further k-points) on 16 vCPUs (Intel Xeon).", "Together these used 4.6 vCPU-hours."]}}